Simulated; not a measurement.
{"material": "amorphous SiO₂/largely crystalline HfO₂ with an oxide layer of 75% Gd and 25% Mg", "family": "dipole layers between amorphous silica and largely crystalline hafnia", "design": {"dopant": "Gd", "codopant": "Mg", "share": 25}, "added_cations_1e14_per_cm2": {"Gd": 5.44, "Mg": 1.81}, "method": "Learned potentials made this structure. NEP89 quenched the two films, and PET-MAD relaxed them, and then, with every mass set to 25 u, melted the middle of the stack at 5000 K, held it at 3200 K for 4.5 ps, cooled it to 1400 K in 9 ps and then to 100 K, and relaxed it. r²SCAN in VASP at 420 eV (PAW, Γ point, dipole correction) then relaxed it for up to 12 steps, towards 0.12 eV/Å. Atoms tagged 0 stayed where the potentials put them, and those tagged 2 moved as one body. A threshold shift is the vacuum step of a blank, which is the same stack with a layer of HfO₂, less this stack's. The learned potential is poor for open 4f shells, so it melted Y in place of Gd, and only the DFT relaxation tells the two apart. There Gd is trivalent, with its 4f electrons held in the core, so their levels are left out of the gap. Our DFT code has no PAW file of Eu, Gd or Yb with 4f in the core, so VASP calculated these cells. The undoped ones are our DFT code's.", "check_against_measurements": "This method missed its check: for six elements, differences between mean shifts were 0.32 V off, where 0.25 was allowed and predicting no change gives 0.44. That supports a large change's direction, and not its size. The other quantities are unchecked. Measured with Gd alone, in other stacks: about −0.35 V from a cap of unknown dose, though +0.11 V without the gate's silicon overlayer (Caraveo-Frescas et al., Applied Physics Letters, 2012).", "limits": "There is no silicon channel, gate metal or fixed charge, and the layer was put at the interface by hand. The potentials have no explicit long-range electrostatics. PET-MAD's energies favour large dipoles more than r²SCAN's do, so it probably exaggerates differences between layers. The slab's free faces can set its gap. The melt's height is fixed by an assumed volume for each oxide, which the added thickness mostly repeats.", "note": "This is one small glass. Its step scatters from glass to glass by 0.6 to 1.2 V, depending on the layer, so only the mean of many is a prediction. A state's shares are of its weight inside VASP's PAW spheres, and another division would give other shares.", "zero_of_the_shifts": "The blank only adds HfO₂ to HfO₂, which should shift nothing, yet its vacuum step lies 0.26 ± 0.05 V from that of the stack with no layer, for an unknown cause. So the zero of these shifts is unsure by about that much, and those from the blank were mostly more negative than the measured ones.", "threshold_shift_of_all_cells_V": {"mean": -0.456, "standard_error": 0.075, "cells": 126, "mean_from_the_stack_with_no_layer": -0.186}, "r2SCAN": {"vacuum_step_hafnia_less_silica_eV": -2.085, "slab_gap_eV": 3.895, "highest_filled_state_shares": {"O": 0.9, "Si": 0.0, "Hf": 0.05, "Mg": 0.0, "Gd": 0.05}, "lowest_empty_state_shares": {"O": 0.14, "Si": 0.0, "Hf": 0.86, "Mg": 0.0, "Gd": 0.0}, "threshold_shift_V": 0.492, "largest_force_left_eV_per_angstrom": 0.146, "dopants": {"Gd": {"effective_coordination_number": 5.15, "oxygen_bond_angstrom": 2.261, "share_of_its_oxygens_on_Si": 0.28, "share_of_its_oxygens_on_Hf": 0.84}, "Mg": {"effective_coordination_number": 3.89, "oxygen_bond_angstrom": 2.016, "share_of_its_oxygens_on_Si": 0.29, "share_of_its_oxygens_on_Hf": 0.71}}, "Si_O_Si_bridges": 41, "oxygens_on_one_Si": 14, "O_O_bonds": 0}, "structure_from_the_learned_potentials": {"cell_angstrom": [10.5, 10.5, 29.0], "elements": "O O O Si O O Si O O Si Si Si O O Si Si O Si O Si O Si Si Si O O Si O Si O O O Si Si O O Si O O Si O O Si O O O O O O O O O O Si O Si Si O O Si O O O O O O O O Si O O O O O O O Hf Hf Hf Hf Hf Hf O Hf O Hf O O O O Hf O Hf O O O Hf O O Hf O O O O O O Hf Hf O O O O Hf Hf O O O O O O O O O O Hf O O O O O Hf Hf Hf Hf O Hf O Hf O O O O O Hf O Mg O Gd Gd Gd O Gd Gd O O O Gd O Mg O O O O", "tags": "1001000010000011101111011111001000101000010000101111001100011000011101012112222121111112122211222211221111112121212121112122212122112222121212211111111111111111111", "positions_angstrom": [[9.805, 1.71, 19.648], [1.394, 6.51, 7.458], [8.62, 4.161, 5.201], [0.619, 6.572, 11.085], [8.257, 10.079, 8.74], [5.277, 7.773, 5.672], [3.845, 8.242, 6.24], [9.301, 0.424, 6.639], [3.579, 7.779, 11.818], [4.896, 7.31, 8.951], [1.675, 0.043, 8.826], [8.517, 4.153, 8.329], [9.757, 8.275, 7.372], [2.667, 0.768, 7.789], [8.458, 10.025, 10.358], [7.049, 2.251, 11.262], [6.165, 2.367, 12.641], [6.628, 7.547, 6.526], [4.321, 6.099, 9.842], [3.335, 1.035, 11.038], [4.502, 5.31, 12.358], [4.746, 8.877, 11.517], [4.367, 3.67, 6.243], [5.496, 3.526, 16.611], [7.97, 8.552, 10.778], [2.056, 5.805, 11.143], [8.539, 4.877, 11.248], [0.674, 7.922, 11.962], [2.022, 5.938, 6.076], [6.277, 7.185, 8.093], [5.204, 8.531, 9.997], [3.202, 4.806, 6.109], [3.911, 0.792, 6.779], [8.727, 9.536, 7.29], [6.409, 2.651, 9.776], [3.847, 7.892, 7.844], [0.004, 9.345, 12.401], [3.892, 2.138, 5.821], [4.679, 3.568, 7.833], [0.535, 7.675, 8.179], [0.061, 2.708, 6.37], [9.947, 10.104, 11.049], [7.195, 4.681, 5.871], [7.486, 8.92, 6.459], [1.434, 8.998, 8.422], [0.747, 5.16, 5.359], [0.833, 10.284, 13.367], [3.81, 9.864, 5.998], [9.983, 5.522, 11.644], [7.611, 0.731, 11.066], [6.426, 4.823, 17.064], [4.01, 2.007, 9.909], [7.202, 4.192, 7.409], [10.064, 4.243, 6.02], [8.303, 3.301, 11.552], [3.618, 6.224, 11.34], [5.148, 2.332, 8.761], [7.341, 6.294, 5.81], [0.371, 0.977, 8.625], [6.54, 5.566, 18.532], [2.201, 0.116, 10.326], [2.702, 7.331, 5.486], [9.688, 4.899, 7.472], [8.979, 2.593, 8.445], [5.714, 4.137, 5.393], [0.145, 7.009, 9.599], [8.136, 10.103, 18.093], [8.311, 5.005, 9.661], [9.943, 1.676, 7.494], [4.388, 10.434, 11.626], [5.21, 1.019, 7.775], [2.488, 0.108, 16.138], [9.936, 0.765, 23.799], [4.682, 0.995, 18.37], [9.753, 5.575, 16.267], [1.187, 3.159, 21.783], [2.94, 4.576, 22.265], [1.187, 1.913, 23.371], [8.193, 7.158, 23.374], [1.361, 5.275, 15.533], [6.439, 4.577, 22.264], [9.12, 3.527, 15.953], [7.503, 7.082, 14.506], [9.946, 5.615, 18.427], [1.275, 9.469, 18.303], [2.845, 0.312, 18.121], [5.861, 8.583, 12.657], [8.198, 8.407, 21.792], [0.766, 7.072, 17.852], [1.189, 5.686, 21.984], [9.94, 9.822, 22.277], [1.191, 8.408, 21.791], [1.085, 2.881, 19.541], [2.825, 6.949, 19.717], [9.943, 8.454, 23.754], [2.938, 8.456, 23.747], [8.188, 1.911, 23.369], [2.937, 3.208, 23.74], [5.164, 6.423, 18.774], [7.629, 7.811, 12.547], [9.938, 3.207, 23.745], [4.688, 0.438, 21.98], [10.01, 9.574, 20.062], [8.931, 1.616, 15.347], [6.591, 1.941, 19.626], [2.942, 6.046, 16.566], [4.466, 8.348, 19.592], [3.15, 5.432, 18.456], [4.69, 5.69, 21.976], [1.273, 4.464, 18.21], [6.436, 3.207, 23.735], [3.084, 4.184, 20.102], [2.937, 9.824, 22.273], [4.567, 2.564, 19.678], [2.943, 6.013, 23.793], [0.937, 7.172, 14.949], [8.191, 0.434, 21.985], [9.971, 4.297, 20.146], [4.385, 3.648, 17.87], [7.796, 3.961, 14.552], [2.938, 0.768, 23.796], [6.655, 4.559, 19.845], [1.186, 0.436, 21.986], [4.686, 3.164, 21.781], [6.438, 9.825, 22.273], [2.736, 1.714, 19.776], [6.44, 6.014, 23.792], [6.217, 9.273, 20.034], [8.194, 3.158, 21.783], [8.191, 5.687, 21.981], [10.07, 0.109, 18.238], [8.264, 2.972, 19.728], [4.687, 1.914, 23.365], [4.692, 7.16, 23.371], [9.939, 6.012, 23.797], [9.94, 4.574, 22.269], [7.874, 6.492, 18.409], [1.19, 7.159, 23.375], [9.937, 6.95, 19.963], [6.441, 8.456, 23.745], [2.959, 9.569, 20.175], [4.69, 8.412, 21.789], [6.436, 0.767, 23.793], [1.092, 8.074, 19.732], [7.451, 5.807, 12.061], [7.15, 2.086, 14.444], [0.533, 3.307, 15.536], [8.156, 8.398, 19.594], [2.047, 8.387, 16.414], [9.433, 7.776, 15.405], [1.035, 1.56, 17.87], [0.627, 0.952, 15.139], [6.344, 5.347, 14.017], [3.858, 8.924, 17.791], [2.775, 1.91, 12.234], [9.205, 8.807, 13.339], [3.715, 3.461, 13.241], [6.374, 2.169, 16.484], [6.547, 0.74, 17.999], [10.284, 9.651, 16.296], [4.936, 3.865, 15.129], [2.202, 4.665, 13.965], [8.807, 3.747, 17.949]]}, "structure_after_r2SCAN": {"cell_angstrom": [10.5, 10.5, 29.0], "elements": "O O O Si O O Si O O Si Si Si O O Si Si O Si O Si O Si Si Si O O Si O Si O O O Si Si O O Si O O Si O O Si O O O O O O O O O O Si O Si Si O O Si O O O O O O O O Si O O O O O O O Hf Hf Hf Hf Hf Hf O Hf O Hf O O O O Hf O Hf O O O Hf O O Hf O O O O O O Hf Hf O O O O Hf Hf O O O O O O O O O O Hf O O O O O Hf Hf Hf Hf O Hf O Hf O O O O O Hf O Mg O Gd Gd Gd O Gd Gd O O O Gd O Mg O O O O", "tags": "1001000010000011101111011111001000101000010000101111001100011000011101012112222121111112122211222211221111112121212121112122212122112222121212211111111111111111111", "positions_angstrom": [[9.558, 1.541, 19.402], [1.394, 6.51, 7.458], [8.62, 4.161, 5.201], [0.576, 6.454, 11.025], [8.257, 10.079, 8.74], [5.277, 7.773, 5.672], [3.845, 8.242, 6.24], [9.301, 0.424, 6.639], [3.468, 7.806, 11.734], [4.896, 7.31, 8.951], [1.675, 0.043, 8.826], [8.517, 4.153, 8.329], [9.757, 8.275, 7.372], [2.667, 0.768, 7.789], [8.416, 9.963, 10.348], [7.015, 2.19, 11.217], [6.044, 2.301, 12.525], [6.628, 7.547, 6.526], [4.324, 6.088, 9.815], [3.308, 0.999, 11.036], [4.46, 5.388, 12.32], [4.686, 8.871, 11.5], [4.367, 3.67, 6.243], [5.24, 3.345, 16.418], [7.874, 8.506, 10.766], [2.041, 5.736, 11.039], [8.51, 4.795, 11.246], [0.593, 7.765, 11.946], [2.022, 5.938, 6.076], [6.277, 7.185, 8.093], [5.179, 8.538, 9.993], [3.202, 4.806, 6.109], [3.911, 0.792, 6.779], [8.727, 9.536, 7.29], [6.424, 2.624, 9.735], [3.847, 7.892, 7.844], [-0.056, 9.19, 12.364], [3.892, 2.138, 5.821], [4.679, 3.568, 7.833], [0.535, 7.675, 8.179], [0.061, 2.708, 6.37], [9.911, 9.985, 11.021], [7.195, 4.681, 5.871], [7.486, 8.92, 6.459], [1.434, 8.998, 8.422], [0.747, 5.16, 5.359], [0.866, 10.079, 13.292], [3.81, 9.864, 5.998], [10.0, 5.35, 11.585], [7.585, 0.675, 11.06], [6.156, 4.659, 16.861], [4.012, 2.012, 9.948], [7.202, 4.192, 7.409], [10.064, 4.243, 6.02], [8.268, 3.223, 11.548], [3.566, 6.248, 11.271], [5.148, 2.332, 8.761], [7.341, 6.294, 5.81], [0.371, 0.977, 8.625], [6.269, 5.377, 18.335], [2.222, 0.056, 10.309], [2.702, 7.331, 5.486], [9.688, 4.899, 7.472], [8.979, 2.593, 8.445], [5.714, 4.137, 5.393], [0.103, 6.964, 9.567], [7.927, 9.924, 17.803], [8.256, 4.975, 9.669], [9.943, 1.676, 7.494], [4.376, 10.432, 11.646], [5.21, 1.019, 7.775], [2.356, 0.075, 15.951], [9.66, 0.542, 23.549], [4.455, 0.831, 18.189], [9.529, 5.409, 16.079], [0.91, 2.935, 21.533], [2.663, 4.353, 22.014], [0.91, 1.69, 23.121], [7.916, 6.935, 23.124], [1.105, 5.202, 15.27], [6.162, 4.354, 22.014], [8.932, 3.404, 15.756], [7.32, 7.08, 14.481], [9.672, 5.464, 18.222], [1.071, 9.382, 18.092], [2.62, 0.196, 17.923], [5.759, 8.504, 12.655], [7.922, 8.184, 21.542], [0.173, 7.151, 17.561], [0.912, 5.463, 21.734], [9.663, 9.599, 22.027], [0.914, 8.184, 21.541], [0.834, 2.741, 19.31], [2.503, 6.806, 19.371], [9.666, 8.231, 23.503], [2.662, 8.233, 23.497], [7.911, 1.688, 23.119], [2.66, 2.985, 23.489], [4.906, 6.258, 18.569], [7.536, 7.75, 12.518], [9.661, 2.984, 23.494], [4.411, 0.214, 21.73], [9.756, 9.401, 19.807], [8.744, 1.505, 15.195], [6.356, 1.762, 19.393], [2.598, 5.955, 16.421], [4.192, 8.177, 19.347], [2.923, 5.246, 18.24], [4.413, 5.467, 21.726], [1.001, 4.391, 18.042], [6.159, 2.984, 23.485], [2.81, 4.011, 19.876], [2.66, 9.601, 22.023], [4.332, 2.381, 19.464], [2.666, 5.79, 23.542], [0.659, 7.073, 14.74], [7.914, 0.211, 21.735], [9.688, 4.099, 19.925], [4.13, 3.468, 17.672], [7.555, 3.833, 14.44], [2.661, 0.544, 23.545], [6.359, 4.353, 19.628], [0.909, 0.212, 21.736], [4.409, 2.941, 21.53], [6.161, 9.602, 22.022], [2.482, 1.567, 19.55], [6.163, 5.791, 23.541], [5.939, 9.098, 19.798], [7.917, 2.935, 21.533], [7.914, 5.464, 21.73], [9.859, -0.02, 17.971], [8.024, 2.78, 19.489], [4.41, 1.69, 23.115], [4.414, 6.937, 23.12], [9.662, 5.789, 23.546], [9.663, 4.35, 22.018], [7.616, 6.277, 18.213], [0.913, 6.936, 23.125], [9.727, 6.729, 19.798], [6.164, 8.233, 23.494], [2.7, 9.376, 19.96], [4.412, 8.189, 21.538], [6.159, 0.544, 23.543], [0.793, 7.938, 19.474], [7.463, 5.748, 12.081], [6.946, 1.947, 14.309], [0.34, 3.247, 15.264], [7.898, 8.225, 19.323], [1.843, 8.36, 16.111], [9.216, 7.705, 15.45], [0.797, 1.471, 17.637], [0.531, 0.936, 14.916], [6.153, 5.34, 14.001], [3.638, 8.802, 17.576], [2.613, 1.819, 12.202], [9.111, 8.735, 13.288], [3.577, 3.47, 13.03], [6.102, 1.986, 16.281], [6.305, 0.547, 17.77], [10.162, 9.658, 16.076], [4.66, 3.748, 14.974], [2.03, 4.68, 13.728], [8.554, 3.59, 17.731]]}, "run_times": ["melt and quench of 2 cells with the learned potential PET-MAD, 64 runs (163 atoms): 2,871 to 4,697 s each on 4 vCPUs (AMD EPYC).", "r²SCAN relaxation in VASP, 126 runs (163 atoms): 988 to 4,144 s each on 16 vCPUs (AMD EPYC, Intel Xeon).", "HSE06 single point in VASP, 4 runs (163 atoms): 1,244 to 1,640 s each on 16 vCPUs (AMD EPYC, Intel Xeon)."]}